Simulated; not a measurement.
{"formula": "V4Ru3Pt2", "space_group": "C2/m", "property": "Bader charges", "method": {"name": "r²SCAN, with Bader's analysis of the density", "program": "our DFT code", "known_error": "In our tests on over 100 crystals, our DFT code's and VASP's mean charges of an element differed by 0.01 e in the median, and by about 0.3 e at most, in perchlorates, where our DFT code's match a calculation with all the electrons."}, "notes": ["Sites are numbered by element in the order of the structure's list, and are given only where an element's atoms differ by 0.05 e or more.", "A Bader charge is not an oxidation state: in a salt it's usually smaller, and in an alloy it also counts how the atoms share the space.", "Our own script averages the atoms' charges, and gives any maximum of the density on a bond between two like atoms of a non-metal or metalloid to those atoms.", "Electrons between the atoms, as in an electride, count as an atom's unless the density has a maximum there.", "The values leave out spin–orbit coupling.", "The remaining notes are on the crystal's structure and ground state.", "r²SCAN can give a metal moments that are too large, or that the real one lacks, and can choose the wrong order."], "values": {"mean_charges_e": {"V": 1.11, "Ru": -0.64, "Pt": -1.26}, "charges_of_unlike_sites_e": {"V1": 1.08, "V2": 1.15, "Ru1": -0.74, "Ru2": -0.59}, "mean_basin_volumes_Å3": {"V": 9.6, "Ru": 16.3, "Pt": 18.7}}, "structure": {"cell": {"a": 8.358, "b": 3.876, "c": 7.946, "beta": 104.4}, "sites": [["V", "4i", 0.0105, 0, 0.3443], ["V", "4i", 0.3385, 0, 0.1127], ["Ru", "2a", 0, 0, 0], ["Ru", "4i", 0.3367, 0, 0.4348], ["Pt", "4i", 0.3326, 0, 0.7794]], "relaxed_in": "r²SCAN", "starting_structure": "a calculated one from the Alexandria database"}, "ground_state": {"method": "r²SCAN", "program": "our DFT code", "energy_above_hull_meV_per_atom": 137, "magnetic_order": "ferromagnetic"}, "run_times": {"this_property": ["Our DFT code, r²SCAN single point with Bader charges (9 atoms, 960 k-points, spin-polarised): 2.5 min on 16 vCPUs (Intel Xeon)."]}}